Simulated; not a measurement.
{"formula": "La4Ag3O4S4", "space_group": "I-42m", "property": "relaxed structure and formation energy", "method": {"name": "r²SCAN", "program": "dft", "known_error": "On compounds other than oxides and halides in our tests, it missed measured formation enthalpies by 0.06 eV per atom and volumes by 1.6% on average. Its competing phases and elements may have used any of our builds. Put on one zero, their energies agreed within 0.13 meV per atom in nine of ten, but about one magnetic run in fifty ended in another state."}, "notes": ["A learned potential took the relaxation's first steps, and DFT finished it. No distortion of lower symmetry was looked for, except any that an order of spins or orbitals brings, so the crystal may be unstable against one.", "The hull is built from a list of measured and predicted phases of these elements, in the same method. Most of those were relaxed by a learned potential and then loosely by DFT, which in a few left the potential's cell as it was.", "In our tests the cohesive energies of 22 transition metals missed by 0.4 eV per atom on average, and a compound carries its elements' errors in proportion.", "The states at the Fermi level are averaged over about 0.1 eV.", "A label such as Ag1 counts that element's sites, in the structure's order.", "Our list of phases has no other structure of this formula, so none was compared."], "values": {"formation_energy_eV_per_atom": -2.31, "energy_above_hull_meV_per_atom": 51, "cohesive_energy_eV_per_atom": 5.48, "band_gap_eV": 0.0, "states_at_fermi_level_per_eV_per_atom": 0.38, "unenhanced_sommerfeld_coefficient_mJ_per_K2_per_mol_of_atoms": 0.9, "density_g_per_cm3": 6.08, "volume_Å3_per_atom": 19.51, "magnetic_order": "none", "dimensions_of_bonding": 3, "is_polar": false, "nearest_neighbours_Å": {"La–O": 2.37, "Ag–S": 2.6}, "neighbours": {"Ag1": "4 S at 2.61 Å and 4 Ag at 2.86 Å [AgS₄ tetrahedron, angles 102 to 113°]", "Ag2": "4 S at 2.60 Å and 2 Ag at 2.86 Å [AgS₄ tetrahedron, angles 102 to 113°]", "La": "4 O at 2.37 Å and 4 S (2 at 3.27 and 2 at 3.28 Å)", "O1": "4 La at 2.37 Å", "O2": "4 La at 2.37 Å", "S": "3 Ag (2 at 2.60 and 1 at 2.61 Å) and 4 La (2 at 3.27 and 2 at 3.28 Å)"}, "shortest_distances_of_other_pairs_Å": {"La–La": 3.79, "Ag–La": 3.8}, "lowest_mixture_of_other_formulas": [{"formula": "LaAgOS", "space_group": "P4/nmm", "share_of_atoms": 0.8, "formation_energy_eV_per_atom": -2.226, "structure_is_from": "the Materials Project"}, {"formula": "LaOS", "space_group": "Cmce", "share_of_atoms": 0.2, "formation_energy_eV_per_atom": -2.9, "structure_is_from": "the Materials Project"}], "energy_above_that_mixture_meV_per_atom": 51}, "structure": {"cell": {"a": 5.722, "c": 17.874}, "sites": [["Ag", "2a", 0, 0, 0], ["Ag", "4c", 0, 0.5, 0], ["La", "8i", 0.2488, 0.2488, 0.1806], ["O", "4d", 0, 0.5, 0.25], ["O", "4e", 0, 0, 0.251], ["S", "8i", 0.2495, 0.2495, 0.4083]], "relaxed_in": "r²SCAN", "before_relaxation": {"source": "a calculated one, made by putting other elements into a structure from the Materials Project or the Crystallography Open Database and relaxing it with the learned potential PET-OMat", "space_group": "I-42m", "cell": {"a": 5.786, "c": 17.516}, "sites": [["Ag", "2a", 0, 0, 0], ["Ag", "4c", 0, 0.5, 0], ["La", "8i", 0.2485, 0.2485, 0.1802], ["O", "4d", 0, 0.5, 0.25], ["O", "4e", 0, 0, 0.2512], ["S", "8i", 0.2498, 0.2498, 0.4065]]}}, "notes_on_the_results": {"notes": ["Through its 4 S, Ag1 shares edges with 4 Ag and 4 La, and corners with 8 La. Through its 4 S, Ag2 shares edges with 2 Ag and 4 La, and corners with 4 Ag (Ag–S–Ag 102°) and 8 La. Through its 4 O and 4 S, La shares faces with 4 La, edges with 3 Ag and 4 La, and corners with 6 Ag and 4 La.", "The formation energy is relative to fcc Ag, double hcp La, O₂ molecules and orthorhombic S₈.", "No lower state came from starting with parallel spins."]}, "run_times": {"relaxation_and_ground_state": ["The learned potential PET-MAD, first guess at the structure, which DFT may not use (15 atoms): 12 s on 4 vCPUs (AMD EPYC).", "r²SCAN single point, 5 runs (15 atoms): from 16 s (147 k-points, light settings) to 34 s (147 k-points, spin-polarised, light settings) on 4 vCPUs (AMD EPYC), summing to 2.2 min.", "r²SCAN relaxation (15 atoms, 147 k-points, 5 steps): 11 s on 16 vCPUs (AMD EPYC).", "r²SCAN single point with band energies (15 atoms, 147 k-points, bands at 87 k-points): 19 s on 16 vCPUs (AMD EPYC).", "Together these used 18 vCPU-minutes."]}}